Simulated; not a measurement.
{"formula": "La2O2Te", "space_group": "I4/mmm", "property": "point defect", "of": {"defect": "Ce on La's site"}, "method": {"name": "r²SCAN supercell at one k-point, searched from several starting structures in PBEsol, corrected for its size, and set against HSE06's band edges", "program": "VASP 6.6.1, with our DFT code for the band edges and the permittivity, and pydefect 0.10.1 for the correction", "known_error": "Levels of a 4f shell weren't checked against measurement, but in r²SCAN Eu's lay 1.1 and 2.9 eV nearer the valence band, in two crystals, than an empirical model of spectra puts them; formation energies were 0.5 eV off for Schottky and Frenkel pairs, nearly all in halides, and a like calculation of neutral oxygen vacancies was 0.8 eV off."}, "notes": ["Charges from +1 to −3 were calculated, in a supercell of 60 atoms whose images lie 11.7 Å apart. There, at one mean-value k-point, away from Γ, VASP relaxed 13 defect structures with PBEsol, and then, with r²SCAN, the best at each charge that the defect held. A relaxation stops, often at its first step in the second functional, once it is predicted to gain under 4 meV more in the first or 8 meV in the second, and that gain is counted. One that runs out of steps may have up to 50 meV left. The size correction (after Kumagai and Oba) uses a static permittivity of 16 to 24 by axis.", "The band edges are HSE06's, by our DFT code, 2.8 eV apart. Aligned by the mean electrostatic potential, HSE06's valence-band top lies 0.24 eV below r²SCAN's, and its conduction-band bottom 0.06 eV above r²SCAN's, whose gap is 2.47 eV with the supercell's settings. These values leave out spin–orbit coupling, which narrows the ground state's gap by 0.19 eV. Unless it is said below, a deep level stays put while those edges move, so its depth changes by that edge's shift.", "Only the nearest neighbours are listed, so longer bonds may be left out.", "The remaining notes are on the crystal's structure and ground state.", "The gap in r²SCAN is typically 20 to 30% too narrow, by our tests.", "With spin–orbit coupling a gap in r²SCAN is usually too narrow, so it needn't be nearer the real one than the gap without."], "caution": "Some of these results are doubtful; see the notes after them.", "values": {"stable_charges": null, "transition_levels": null, "formation_energy_with_fermi_level_at_valence_band_top_eV": null, "formation_energy_with_fermi_level_in_mid_gap_eV": null}, "structure": {"cell": {"a": 4.131, "c": 13.159}, "sites": [["La", "4e", 0, 0, 0.3409], ["O", "4d", 0, 0.5, 0.25], ["Te", "2a", 0, 0, 0]], "relaxed_in": "r²SCAN", "starting_structure": "a measured one from the Crystallography Open Database"}, "ground_state": {"method": "r²SCAN", "program": "our DFT code", "energy_above_hull_meV_per_atom": 0, "magnetic_order": "none"}, "notes_on_the_results": {"notes": ["The defect's levels aren't settled, since at a charge of −1, −2 and −3 a run didn't finish or didn't settle.", "The study goes on without counting those runs of the defect, so none of the numbers below is settled. That leaves no calculated state at a charge of −2 and −3, though one there may be stable. It may lie far lower, so any formation energy below may be far too high, and any charge beyond those that were calculated is a guess. As the Fermi level rises through the gap, the defect's charge goes from +1 to 0. (+1/0) lies 0.73 eV above the valence-band top and 2.05 eV below the conduction-band bottom. A missing state could only deepen the donor level.", "At a charge of +1, it has 4 O at 2.26 Å, where La had 4 O at 2.39 Å. At a charge of 0, with one unpaired electron and 96% of the atoms' spin on one Ce, it has 4 O at 2.36 Å, where La had 4 O at 2.39 Å.", "Formation energy, not settled: 0.03 eV with the Fermi level in mid-gap (−0.70 eV at the valence-band top and 0.03 eV at the conduction-band bottom), under the conditions of growth that favour the defect most, with chemical potentials, counted from the elements at 0 K, of 0.00 eV for Ce and −0.22 eV for La, in equilibrium with solid Ce₂O₂Te from the Materials Project. Where the energy is below zero, the defect would form until it had moved the Fermi level.", "At a charge of +1 the defect can capture an electron from the conduction-band bottom, which frees 2.05 eV. Its luminescence isn't settled, since its levels aren't, so these numbers are only for information. The atoms then move, by 2.2 amu^½ Å in mass-weighted distance, and give 0.50 eV to phonons, so the emission peaks at 1.54 eV. Of that relaxation, 0.19 eV is the correction for the cell's size, mostly for the ions' polarisation beyond it. The motion and its forces are only those within the cell. By the forces that set off that motion, the phonons' mean energy is 54 meV, and so the Huang–Rhys factor is 9.3. That makes the band 0.39 eV wide at half its height in the cold, and 0.44 eV at 300 K. The two states' parabolas cross 1.2 eV up, which is the classical barrier to capture without light. Any error in HSE06's gap passes into these energies.", "At a charge of −1, −2 and −3 at least one starting structure didn't settle, or rearranged the whole cell, and is left out. Where Ce has a partly filled d or f shell, its levels are less sure, since r²SCAN misplaces such a shell. Spin–orbit coupling is left out, though it is strong in the f shell of Ce. Much of the conduction-band bottom lies on La, whose 4f levels r²SCAN misplaces, so the defect's levels are less sure than usual."]}, "run_times": {"this_property": ["Our DFT code, r²SCAN single point (5 atoms, 100 k-points): 5 s on 4 vCPUs (AMD EPYC).", "Our DFT code, HSE06 single point with band energies (5 atoms, 147 k-points, bands at 4 k-points): 54 s on 16 vCPUs (AMD EPYC).", "Our DFT code, r²SCAN single point with band energies (5 atoms, 147 k-points, bands at 4 k-points): 6 s on 4 vCPUs (AMD EPYC).", "Our DFT code, r²SCAN DFPT Γ-point phonons, permittivity and Born charges with their ground state (5 atoms, 147 k-points, further k-points of its own for the field's response): 46 s on 4 vCPUs (AMD EPYC).", "pydefect, finite-size charge corrections, 9 runs: 2 to 3 s each on 4 vCPUs, summing to 19 s.", "Its runs, timed or not, include those on the perfect crystal, and any on an element, but not those behind its hull of competing phases."]}}